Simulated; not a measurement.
{"formula": "ScVTe2O8", "space_group": "P2_1/c", "property": "point defect", "of": {"defect": "Zr on Sc's site"}, "method": {"name": "r²SCAN+rVV10 supercell at one k-point, searched from several starting structures in PBEsol, relaxed in VASP, given its energies by single points in our DFT code, corrected for its size, and set against HSE06's band edges", "program": "VASP 6.6.1 for the supercells' structures, with our DFT code for their energies, our DFT code for the band edges and the permittivity, our DFT code for the search for higher spins, and pydefect 0.10.1 for the correction", "known_error": "Twenty donors' levels were 0.15 eV from measured ones on average, but the seven deeper than 0.1 eV were 0.4 off and the worst 1.4; formation energies were 0.5 eV off for Schottky and Frenkel pairs, nearly all in halides, and a like calculation of neutral oxygen vacancies was 0.8 eV off. All those tests but the oxygen vacancies' had VASP's energies for the supercells, and not our DFT code's. For those energies the cells weren't relaxed again in our DFT code, which would usually change the energies only slightly."}, "notes": ["Charges from +1 to −1 were calculated, in a supercell of 96 atoms whose images lie 9.3 Å apart. There, at one mean-value k-point, away from Γ, VASP relaxed twelve defect structures with PBEsol, and then, with r²SCAN+rVV10, the best at each charge that the defect held. A relaxation stops, often at its first step in the second functional, once it is predicted to gain under 4 meV more in the first or 8 meV in the second, and that gain is counted. One that runs out of steps may have up to 50 meV left. The size correction (after Kumagai and Oba) uses a static permittivity of 14 to 26 by axis.", "The remaining notes are on the crystal's structure and ground state.", "In our tests on thirteen oxides of pentavalent V, the gap in r²SCAN was from 13% narrower than the measured one to 30% wider, and more often wider."], "caution": "Some of these results are doubtful; see the notes after them.", "values": {"host_band_gap_eV": 4.0, "stable_charges": [1], "further_charges_may_be_stable": true, "transition_levels": [], "formation_energy_with_fermi_level_at_valence_band_top_eV": {"+1": -2.1}, "formation_energy_with_fermi_level_in_mid_gap_eV": -0.1, "growth_for_these_energies": {"favours_the_defect": "most", "chemical_potentials_from_elements_at_0_K_eV": {"Zr": -9.23, "Sc": -8.78}, "in_equilibrium_with": ["solid ScVO₄ from the Materials Project", "solid VO(TeO₃) from the Materials Project", "solid ZrTe₃O₈ from the Materials Project"]}}, "structure": {"cell": {"a": 7.786, "b": 5.072, "c": 17.851, "beta": 112.03}, "sites": [["Sc", "4e", 0.0205, 0.2278, 0.1745], ["V", "4e", 0.2891, 0.2091, 0.4273], ["Te", "4e", 0.2059, 0.6551, 0.0663], ["Te", "4e", 0.3505, 0.7389, 0.2798], ["O", "4e", 0.0309, 0.0986, 0.5708], ["O", "4e", 0.1043, 0.0877, 0.904], ["O", "4e", 0.1152, 0.5641, 0.2521], ["O", "4e", 0.2426, 0.5656, 0.8614], ["O", "4e", 0.2621, 0.0359, 0.2156], ["O", "4e", 0.3424, 0.0926, 0.5295], ["O", "4e", 0.3633, 0.5705, 0.1763], ["O", "4e", 0.46, 0.1262, 0.919]], "relaxed_in": "r²SCAN+rVV10", "starting_structure": "a calculated one from the Materials Project"}, "ground_state": {"method": "r²SCAN+rVV10", "program": "our DFT code", "energy_above_hull_meV_per_atom": 0, "magnetic_order": "none"}, "notes_on_the_results": {"notes": ["Aligned by the mean electrostatic potential, HSE06's valence-band top lies 0.52 eV below r²SCAN+rVV10's, and its conduction-band bottom 0.50 eV above r²SCAN+rVV10's, whose gap is 2.97 eV with the supercell's settings. These values leave out spin–orbit coupling, which hardly changes the ground state's gap. Unless it is said below, a deep level stays put while those edges move, so its depth changes by that edge's shift.", "The formation energies and levels are from single points in our DFT code with r²SCAN+rVV10, at the same k-point, on the structures that VASP relaxed: the perfect cell's and the defect's at charges of +1, 0 and −1. The elements' energies are our DFT code's too, as the chemical potentials are. The structures, the spins, the orbitals that decide which states count and the relaxation that follows a capture are VASP's. So are r²SCAN's own gap and band edges above.", "It isn't clear whether one of its orbitals shifts with a band edge from r²SCAN to HSE06, which leaves its acceptor level (between 3.25 and 3.72 eV above the valence-band top) unsettled.", "At a charge of +1, it has 7 O at 1.99 to 2.41 Å, where Sc had 6 O at 2.00 to 2.17 Å. At a charge of −1, with two unpaired electrons and 83% of the atoms' spin on two V, it has 6 O at 2.00 to 2.20 Å, where Sc had 6 O at 2.00 to 2.17 Å.", "Where a closed shell's last filled and first empty orbitals lay close in energy and were at least partly localised, our DFT code relaxed it in r²SCAN+rVV10 both without spin and as a triplet. For the charge of −1, where they lay 0.01 eV apart, the triplet was then relaxed in VASP too, and there it lies 1.68 eV lower than the closed shell once the spread carriers have moved with the band edges (0.68 eV lower before), and so takes its place. No state with opposed spins and no net moment was sought.", "At a charge of −1 the defect can capture a hole from the valence-band top, which frees 3.22 eV. Its luminescence isn't settled, since its level (0/−1) turns on whether one of its orbitals moves with a band edge, which is in doubt, so these numbers are only for information. The atoms then move, and give 0.63 eV to phonons, so the emission peaks at 2.59 eV. Of that relaxation, 0.12 eV is the correction for the cell's size, mostly for the ions' polarisation beyond it. The motion and its forces are only those within the cell. By the forces that set off that motion, the phonons' mean energy is 64 meV, and so the Huang–Rhys factor is 9.9. That makes the band 0.47 eV wide at half its height in the cold, and 0.52 eV at 300 K. The two states' parabolas cross 2.6 eV up, which is the classical barrier to capture without light. Any error in HSE06's gap passes into these energies. This capture is at the level (0/−1), 3.22 eV above the valence-band top and 0.77 eV below the conduction-band bottom. That isn't among the levels above, since the state at a charge of 0 misses being stable by 0.03 eV where it comes nearest. In that state, with one unpaired electron and 80% of the atoms' spin on one V, it has 7 O at 2.02 to 2.41 Å, where Sc had 6 O at 2.00 to 2.17 Å. Stiff modes rule the phonons' mean energy, and far softer ones may rule the atoms' motion, so that Huang–Rhys factor can't be trusted. This isn't the light of a transition within Zr's own d or f shells, which wasn't calculated. The hole is taken from its band's edge, though by this method it first traps itself in this crystal, by 0.57 eV, which would lower the zero-phonon line by as much. In our tests in GaN, this method's emission peaks were 0.15 to 0.9 eV too low.", "Where Zr has a partly filled d or f shell, its levels are less sure, since r²SCAN misplaces such a shell. At a charge of −1 the extra electrons spread widely from each of the search's usual starting structures that settled in PBEsol, whose conduction band lies too low. So four distorted starting structures were relaxed again at a k-point where that band lies 0.06 eV higher. None gave a settled structure with those electrons localised in the gap. The triplet at that charge comes from a separate test. A DX centre isn't ruled out.", "At a charge of −1, but for the move of the conduction-band bottom to HSE06's, electrons are bound hardly more deeply than in the perfect crystal, if at all, and may lie on the host. So that charge isn't counted. Whether a charge more negative than +1 is stable isn't known, since that turns on an energy that this method can't give.", "These numbers aren't settled, and are only for information. With the Fermi level at the valence-band top, the formation energy came out at 1.19 eV at a charge of 0 and 4.41 eV at −1. Counted from the valence-band top, the runs put the level (+1/−1) at 3.25 eV.", "O₂ is taken as no richer than at 1000 K and 1 bar, and all else is at 0 K. With the Fermi level less than 2.10 eV above the valence-band top its energy is below zero, so it would form until it had pushed the Fermi level back.", "Each charge's spin was chosen at a k-point that splits degenerate levels, and in PBEsol unless another came close there or a triplet was run as above, so a higher one may be the true one. Only the nearest neighbours are listed, so longer bonds may be left out. In such a compound of V, HSE06's gap may be too wide as well as too narrow, and the levels' depths err with it. The edges' error also passes into the formation energies of charged states, and of those with a shallow or localised carrier."]}, "run_times": {"this_property": ["Our DFT code, r²SCAN single point, 2 runs (48 atoms): 14 s (18 k-points) and 27 s (70 k-points) on 16 vCPUs (AMD EPYC).", "Our DFT code, r²SCAN single point with band energies, 3 runs (48 atoms, 18 k-points): from 30 s (bands at 42 k-points) to 32 s (bands at 33 k-points) on 16 vCPUs (AMD EPYC), summing to 92 s.", "Our DFT code, HSE06 single point with band energies (48 atoms, 8 k-points, bands at 4 k-points): 4.1 min on 16 vCPUs (AMD EPYC).", "Our DFT code, r²SCAN single point with band energies (48 atoms, 32 k-points, bands at 4 k-points): 28 s on 16 vCPUs (Intel Xeon).", "Our DFT code, r²SCAN DFPT Γ-point phonons, permittivity and Born charges with their ground state (48 atoms, 18 k-points, further k-points of its own for the field's response): 5.2 min on 16 vCPUs (Intel Xeon).", "pydefect, finite-size charge corrections, 13 runs: 2 to 4 s each on 4 vCPUs (AMD EPYC), summing to 38 s.", "Our DFT code, r²SCAN+rVV10 relaxation of a supercell's atoms, to compare its spins, 2 runs (96 atoms, 1 k-point): 5.9 min (4 steps) and 24 min (spin-polarised, 13 steps) on 4 vCPUs (Intel Xeon).", "Our DFT code, r²SCAN+rVV10 single point, 4 runs (96 atoms, 1 k-point): from 79 s to 4.5 min (spin-polarised, charged cell) on 4 vCPUs (Intel Xeon), summing to 11 min.", "Our DFT code, r²SCAN+rVV10 single point with band energies (48 atoms, 32 k-points, bands at 4 k-points): 51 s on 4 vCPUs (Intel Xeon).", "Its runs, timed or not, include those on the perfect crystal, and any on an element, but not those behind its hull of competing phases."]}}